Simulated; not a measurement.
{"formula": "ZnS", "space_group": "R3m", "property": "point defect", "of": {"defect": "S on Zn's site", "site": ["Zn", "3a", 0, 0, 0]}, "method": {"name": "HSE06 supercell at one k-point, with the atoms held where r²SCAN left them after a search in PBEsol, and corrected for its size", "program": "VASP 6.6.1, with our DFT code for the band gap and the permittivities, and pydefect 0.10.1 for the correction", "known_error": "This sort of defect wasn't checked systematically, but donors' levels deeper than 0.1 eV were 0.3 eV from measured ones on average, and anion vacancies' 0.5 eV."}, "notes": ["Only the nearest neighbours are listed, so longer bonds may be left out.", "The remaining notes are on the crystal's structure and ground state.", "The gap in r²SCAN is typically 20 to 30% too narrow, by our tests."], "caution": "Some of these results are doubtful; see the notes after them.", "structure": {"cell": {"a": 3.807, "c": 46.802}, "sites": [["Zn", "3a", 0, 0, 0], ["Zn", "3a", 0, 0, 0.1334], ["Zn", "3a", 0, 0, 0.2667], ["Zn", "3a", 0, 0, 0.4001], ["Zn", "3a", 0, 0, 0.5335], ["S", "3a", 0, 0, 0.0499], ["S", "3a", 0, 0, 0.1833], ["S", "3a", 0, 0, 0.3166], ["S", "3a", 0, 0, 0.45], ["S", "3a", 0, 0, 0.5834]], "relaxed_in": "r²SCAN", "starting_structure": "a measured one from the Crystallography Open Database"}, "values": {"host_band_gap_eV": 3.42, "stable_charges": [2, 1, 0, -2], "further_charges_may_be_stable": true, "transition_levels": [{"charges": "+2/+1", "above_valence_band_eV": 0.01, "below_conduction_band_eV": 3.41}, {"charges": "+1/0", "above_valence_band_eV": 0.64, "below_conduction_band_eV": 2.78}, {"charges": "0/-2", "above_valence_band_eV": 2.07, "below_conduction_band_eV": 1.35}]}, "ground_state": {"method": "r²SCAN", "program": "our DFT code", "energy_above_hull_meV_per_atom": 0, "magnetic_order": "none"}, "notes_on_the_results": {"notes": ["Charges from +4 to −2 were calculated, in a supercell of 70 atoms whose images lie 10.1 Å apart. There, at one k-point, VASP relaxed 27 defect structures with PBEsol, and then, with r²SCAN, the best at each charge that the defect held. A relaxation stops, often at its first step in the second functional, once it is predicted to gain under 4 meV more in the first or 8 meV in the second, and that gain is counted. One that runs out of steps may have up to 50 meV left. The size correction (after Kumagai and Oba) uses a static permittivity of 8.3 to 8.7 by axis. Of three sites it is on the one that is lowest at a charge of +4, by 0.02 and 0.02 eV in PBEsol. Its other charges were started only there, and on another site its levels may differ. Of the five sites that Zn has, only three were calculated.", "VASP then ran HSE06 on five of the defect's structures and on the perfect cell, with the atoms held. Those are the states that were stable in r²SCAN or might become so, and the hybrid hasn't tested any other charge. The valence-band top is the perfect cell's highest level, moved by r²SCAN's step from its k-point to the true top, and the gap of 3.4 eV is HSE06's by our DFT code.", "As the Fermi level rises through the gap, the defect's charge goes from +2 to +1, then 0, then −2. (+2/+1) lies 0.01 eV above the valence-band top and 3.41 eV below the conduction-band bottom. (+1/0) lies 0.64 eV above the valence-band top and 2.78 eV below the conduction-band bottom. (0/−2) lies 2.07 eV above the valence-band top and 1.35 eV below the conduction-band bottom. It takes more than one electron at once, but there the charge −1 lies 0.01 eV higher, so near that a negative U isn't shown.", "Counting from the valence-band top, the study from r²SCAN's energies, in the same gap, has (+2/+1) at 0.11 eV; (+1/0) at 0.71 eV; (0/−1) at 2.00 eV; (−1/−2) at 2.05 eV.", "At a charge of +2, it has 4 S at 2.12 to 2.51 Å, where Zn had 4 S at 2.33 Å. At a charge of +1, with one unpaired electron and 68% of the atoms' spin on two S, it has 3 S at 2.18 to 2.62 Å, where Zn had 4 S at 2.33 Å, and lies 0.5 Å off the site. At a charge of 0, it has 3 S at 2.30 to 2.37 Å, where Zn had 4 S at 2.33 Å, and lies 0.8 Å off the site. At a charge of −2, it has 1 S at 2.10 Å and 1 Zn at 2.27 Å, where Zn had 4 S at 2.33 Å, and lies 1.5 Å off the site, and one S atom has moved 0.9 Å away from the defect's site.", "So near the valence-band top, and at so high a charge, (+2/+1) may not lie in the gap at all, given the error of the correction for the cell's size.", "The level (+2/+1) lies so near the valence-band top that the charge +2 may not be stable. HSE06 often makes so wide a gap too narrow, by a few tenths of an eV or, in the widest, by over 2 eV, so levels may lie further from one edge or both than is given, and one just inside the true gap may be missed.", "Another form of this crystal is 2 meV per atom lower, so this one may be unstable to a distortion that this supercell can't hold."]}, "run_times": {"this_property": ["Our DFT code, r²SCAN single point (10 atoms, 64 k-points): 6 s on 4 vCPUs (Intel Xeon).", "Our DFT code, HSE06 single point (10 atoms, 64 k-points): 31 s on 16 vCPUs (Intel Xeon).", "Our DFT code, r²SCAN single point with band energies (10 atoms, 121 k-points, bands at 4 k-points): 17 s on 4 vCPUs (Intel Xeon).", "Our DFT code, r²SCAN DFPT Γ-point phonons, permittivity and Born charges with their ground state (10 atoms, 100 k-points, 240-point k-mesh for the field's response in a reduced basis): 8.2 min on 16 vCPUs (Intel Xeon).", "pydefect, finite-size charge corrections, 29 runs: 2 to 3 s each on 4 vCPUs (AMD EPYC), summing to 64 s.", "Its runs, timed or not, include those on the perfect crystal, and the semilocal search for the defect's structures."]}}